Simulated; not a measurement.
{"property": "hyperfine couplings of a paramagnetic defect, as ESR and ENDOR would see them", "host": "monoclinic HfO₂", "formula": "HfO2", "defect": "Ru on a site of Hf", "symbol": "Ru_Hf", "charge": 2, "spin_S": "1", "method": "Every coupling is calculated by DFT, and not measured, in the plane-wave PAW program VASP 6.6.1 (a patched build), with the tensors as in Szász, Hornos, Marsman and Gali (Phys. Rev. B 88, 075202). Each is under its method's name: the screened hybrid HSE06; DD-PBE0, an unscreened hybrid with a share of 1/ε∞ = 0.22 of exact exchange (with ε∞ from r²SCAN in our DFT code); the meta-GGA r²SCAN; or the GGA PBEsol. With less exact exchange a trapped carrier tends to spread further. The cell has 144 sites, on r²SCAN's lattice from our DFT code, with the Γ point alone, a cutoff of 400 eV and the PAW files Hf_sv, O and Ru_sv_GW. The starting structure and the spin came from an earlier search over sites, shapes and spins, in r²SCAN and HSE06 in our DFT code. HSE06 relaxed it at that spin, aiming at forces under 0.05 eV/Å. Each method was then made self-consistent at that one structure and spin, from HSE06's orbitals. The contact term includes VASP's perturbative term for the core's polarisation at O and Ru, which VASP finds with a GGA's potential in every method. It leaves out the frozen core's polarisation at Hf. No quadrupole coupling is given for Hf, as the field gradient there depends too much on the PAW file or on spin–orbit coupling. No zero-field splitting is given, since this method can't give one for spins on heavier atoms or on separate anions. The calculation is scalar-relativistic, with no spin–orbit coupling, and so has no g shift and no orbital term. It has no vibrations either. Nuclear spins, moments and abundances are from EasySpin's table, after Stone (IAEA INDC(NDS)-0658 and 0650).", "lab_check": "For transition-metal guests' own nuclei, the method missed its check against 28 measured couplings: HSE06's median error in a coupling's size was 39%, with 8 within 30%. DD-PBE0's was 39%, r²SCAN's 51% and PBEsol's 48%. Even the 16 d³ and d⁵ ions of V to Fe, which have little orbital moment, were all too small in size in HSE06, by 30 to 57%. The 5 d⁷ and d⁸ ions of Co, Ni and Cu, whose orbital term is left out, were all too large, by 15 to 216%. For nuclei other than transition-metal guests' own, the method passed its check against 73 measured couplings of 45 centres: HSE06's median error in a coupling's size was 7%, with 65 within 30%. DD-PBE0's was 7%, r²SCAN's 10% and PBEsol's 19%. HSE06's median error in 16 measured quadrupole couplings' sizes was 8%, and 58 of 71 centres had the point group of their source's model. Signs weren't checked, and many of the measured values were read from abstracts or from others' tables. Another 8 measured centres have no finished calculation.", "known_error": "In tests in HSE06 on a few centres, the largest coupling of the atom with the most spin changed by up to 7% in a cell twice as large (5 centres, in SiC, AlN, Si₃N₄ and HfO₂), by up to 3% with a higher cutoff and finer grids (9 centres), and by under 1% when relaxed further (10). In the first two of those tests, weaker couplings changed by up to 11% and 6%. All of those were at the Γ point. For five more centres in smaller cells of InGaZnO₄, In₂O₃ and ZnO, three of them at a mean-value point, the higher cutoff and finer grids changed none by over 4%. In narrower gaps the spin reaches further, and the errors are larger: for Se⁺ in Si, in PBEsol, 512 sites on a mesh changed the nearest Si's coupling by about 20%, and a weaker one by over a factor of two. Each PAW file was tested on a few small radicals or free ions, against all-electron X2C in PySCF in the same functional, with the coupling's operator by our own code. Each isotope below has VASP's error in a for the worst test with s-like spin, and for the worst with pure p or d spin, whose a comes from polarisation alone, where there was such a test. Those errors are percentages of the all-electron HSE06 value, and a positive one lies on the side away from zero. With p or d spin, much of r²SCAN's and PBEsol's difference from HSE06 in a is this error in the core's treatment, so b and the atoms' spins compare the functionals more fairly. The field gradients weren't tested in that way. Quadrupole couplings of B, Zn, Ga, Ge and In may be somewhat off. Searching 47 defects again, with three times the random moves, found a state that was over 0.1 eV lower at 5 of their 154 stable charges (3%), all in oxides.", "definitions": "Couplings are for H = S·A·I, with the state's whole spin S, and include the sign of the isotope's magnetic moment. The isotropic part a is the contact term. The axial part b is half of the dipolar principal value of largest size, so an axial tensor has a + 2b along its axis and a − b across it. At g = 2, 28.0 MHz splits a line by 1 mT. Vzz is the electric field gradient's principal value of largest size, and η is |Vxx − Vyy|/|Vzz|. In the methods other than HSE06, b and Vzz are from the principal values whose axes lie nearest to HSE06's. An atom's spin is the net spin, in electrons, of all the space that is nearer to it than to any other atom, so a vacancy's is shared among its neighbours. The parts by angular momentum are those within its PAW sphere, which misses much of a diffuse orbital and can take in some of a neighbour's. Places are in Å from the defect's middle. They and the axes are in the Cartesian frame of the primitive cell below. A small v is a vacancy.", "notes": ["Another state, with S = 2, was relaxed too, and in HSE06 lies 0.14 eV above this one.", "Spin lies in the d shell of Ru. Except in high-spin d⁵ and octahedral d³, the missing orbital term can change its couplings by up to a factor of three, or even their sign.", "The quadrupole coupling of Ru may be somewhat off, through its PAW file."], "structure_in_HSE06": {"in_words": "One Ru lies on a 7-fold site of Hf, with 7 O at 1.85 to 2.13 Å.", "atoms_as_element_x_y_z_spin": ["Ru 0.00 0.00 0.00 1.38", "O 1.53 -1.03 0.21 0.19", "O 1.12 1.38 -0.71 0.21", "O 0.71 0.64 1.74 0.04", "O -1.48 1.05 0.88 0.04", "O -0.60 -1.38 -1.36 0.08", "O -1.07 0.96 -1.54 -0.04", "O -1.02 -1.49 1.14 0.02"]}, "spin_on_all_atoms_by_element": {"HSE06": {"Hf": 0.01, "O": 0.61, "Ru": 1.38}, "DD-PBE0": {"Hf": 0.01, "O": 0.63, "Ru": 1.36}, "r²SCAN": {"Hf": 0.01, "O": 0.69, "Ru": 1.3}, "PBEsol": {"Hf": 0.02, "O": 0.81, "Ru": 1.17}}, "isotopes": {"¹⁰¹Ru": {"I": "5/2", "γ/2π_MHz/T": -2.195, "Q_barn": 0.46, "natural_abundance_percent": 17.06, "tests_on_radicals": {"with pure d spin": {"all_electron_a_in_HSE06_MHz": 149, "VASP's_error_percent": {"HSE06": 1, "r²SCAN": 4, "PBEsol": 0}}}}, "¹⁷O": {"I": "5/2", "γ/2π_MHz/T": -5.774, "Q_barn": -0.0256, "natural_abundance_percent": 0.038, "tests_on_radicals": {"with s-like spin": {"all_electron_a_in_HSE06_MHz": -275, "VASP's_error_percent": {"HSE06": 3, "r²SCAN": 15, "PBEsol": 6}}, "with pure p spin": {"all_electron_a_in_HSE06_MHz": -58.8, "VASP's_error_percent": {"HSE06": 5, "r²SCAN": 69, "PBEsol": 19}}, "VASP's_error_in_b_in_HSE06_percent": 2}}, "¹⁷⁷Hf": {"I": "7/2", "γ/2π_MHz/T": 1.728, "Q_barn": 3.37, "natural_abundance_percent": 18.6, "tests_on_radicals": {"with pure d spin": "none", "with s-like spin": {"all_electron_a_in_HSE06_MHz": 511, "VASP's_error_percent": {"HSE06": 10, "r²SCAN": 10, "PBEsol": 12}}, "VASP's_error_in_b_in_HSE06_percent": -7}}}, "about_the_shells": "No symmetry was imposed on the runs. The approximate point group has those of the crystal's operations that keep the nearby atoms within 0.07 Å (0.2 Å in a flexible network, if its bonds match), and the main spins and their couplings within 15%, in HSE06 or on a mesh if one was run. Spins and tensors are averaged over it, since the supercell and its k-point often have less symmetry than the defect. Where they split like nuclei by more than that, the group found is too low. A shell is the nuclei of one element that lie about as far from the defect's middle and whose principal values match within about 5% of the largest, by symmetry or by chance. Its values are their mean, and its place, neighbours and axis are those of one of them. Only the defect's own atoms, those with the most spin and the most strongly coupled are given, and none that lies nearly as close to the defect's image in the next cell. The values are for one frozen structure, whose spin can be gathered on fewer atoms than ESR finds. A real centre that hops or tunnels between like distortions shows their average, and one on another of the host's sites may differ.", "approximate_point_group": "C1", "shells": [{"nucleus": "¹⁰¹Ru", "count": 1, "role": "the defect's own and the one with the most spin in HSE06", "place_Å": "0.00 0.00 0.00", "neighbours": "7 O at 1.85 to 2.13 Å", "spin_on_each_atom": {"HSE06": 1.381, "DD-PBE0": 1.359, "r²SCAN": 1.302, "PBEsol": 1.168}, "spin_in_its_sphere_in_HSE06": {"s": 0.006, "p": 0.01, "d": 1.346}, "isotropic_a_MHz": {"HSE06": 65.2, "DD-PBE0": 65.3, "r²SCAN": 57.5, "PBEsol": 40.6}, "core's_part_of_a_in_HSE06_MHz": 20.7, "axial_b_MHz": {"HSE06": -9.03, "DD-PBE0": -8.98, "r²SCAN": -7.99, "PBEsol": -8.14}, "principal_values_in_HSE06_MHz": [82.5, 66.0, 47.1], "quadrupole_coupling_eQVzz/h_MHz": {"HSE06": 104, "DD-PBE0": 104, "r²SCAN": 103, "PBEsol": 106}, "η_in_HSE06": 0.2}, {"nucleus": "¹⁷O", "count": 1, "place_Å": "1.12 1.38 -0.71", "from_the_nearest_atom_with_the_most_spin_Å": 1.91, "neighbours": "1 Ru at 1.91 Å and 2 Hf at 2.19 Å", "spin_on_each_atom": {"HSE06": 0.214, "DD-PBE0": 0.216, "r²SCAN": 0.218, "PBEsol": 0.228}, "spin_in_its_sphere_in_HSE06": {"s": 0.003, "p": 0.17}, "isotropic_a_MHz": {"HSE06": -8.71, "DD-PBE0": -8.0, "r²SCAN": -13.6, "PBEsol": -3.84}, "core's_part_of_a_in_HSE06_MHz": 14.5, "axial_b_MHz": {"HSE06": -14.2, "DD-PBE0": -14.1, "r²SCAN": -13.0, "PBEsol": -12.7}, "principal_values_in_HSE06_MHz": [-37.1, 11.6, -0.62], "axis_of_b_in_HSE06": "-0.46 0.54 0.70", "quadrupole_coupling_eQVzz/h_MHz": {"HSE06": -6.48, "DD-PBE0": -6.38, "r²SCAN": -6.14, "PBEsol": -5.65}, "η_in_HSE06": 0.4}, {"nucleus": "¹⁷O", "count": 1, "place_Å": "1.53 -1.03 0.21", "from_the_nearest_atom_with_the_most_spin_Å": 1.85, "neighbours": "1 Ru at 1.85 Å and 2 Hf at 2.25 to 2.26 Å", "spin_on_each_atom": {"HSE06": 0.192, "DD-PBE0": 0.192, "r²SCAN": 0.176, "PBEsol": 0.183}, "spin_in_its_sphere_in_HSE06": {"s": 0.004, "p": 0.151}, "isotropic_a_MHz": {"HSE06": -10.4, "DD-PBE0": -9.81, "r²SCAN": -13.4, "PBEsol": -5.61}, "core's_part_of_a_in_HSE06_MHz": 12.9, "axial_b_MHz": {"HSE06": -11.8, "DD-PBE0": -11.7, "r²SCAN": -10.8, "PBEsol": -10.5}, "principal_values_in_HSE06_MHz": [-34.1, 6.88, -4.14], "axis_of_b_in_HSE06": "0.52 0.85 -0.10", "quadrupole_coupling_eQVzz/h_MHz": {"HSE06": -5.76, "DD-PBE0": -5.67, "r²SCAN": -5.38, "PBEsol": -4.9}, "η_in_HSE06": 0.2}, {"nucleus": "¹⁷O", "count": 1, "place_Å": "-0.60 -1.38 -1.36", "from_the_nearest_atom_with_the_most_spin_Å": 2.03, "neighbours": "1 Ru at 2.03 Å and 3 Hf at 2.22 to 2.35 Å", "spin_on_each_atom": {"HSE06": 0.077, "DD-PBE0": 0.079, "r²SCAN": 0.087, "PBEsol": 0.1}, "spin_in_its_sphere_in_HSE06": {"s": 0.001, "p": 0.056}, "isotropic_a_MHz": {"HSE06": -4.91, "DD-PBE0": -4.69, "r²SCAN": -8.04, "PBEsol": -3.45}, "core's_part_of_a_in_HSE06_MHz": 4.81, "axial_b_MHz": {"HSE06": 5.34, "DD-PBE0": 5.27, "r²SCAN": 5.12, "PBEsol": 4.75}, "principal_values_in_HSE06_MHz": [-15.2, 5.76, -5.29], "quadrupole_coupling_eQVzz/h_MHz": {"HSE06": -6.19, "DD-PBE0": -6.1, "r²SCAN": -5.71, "PBEsol": -5.24}, "η_in_HSE06": 0.33}, {"nucleus": "¹⁷O", "count": 1, "place_Å": "-1.07 0.96 -1.54", "from_the_nearest_atom_with_the_most_spin_Å": 2.11, "neighbours": "1 Ru at 2.11 Å, 3 Hf at 2.21 to 2.29 Å and 2 O at 2.38 to 2.39 Å", "spin_on_each_atom": {"HSE06": -0.044, "DD-PBE0": -0.039, "r²SCAN": -0.025, "PBEsol": -0.004}, "spin_in_its_sphere_in_HSE06": {"s": -0.001, "p": -0.045}, "isotropic_a_MHz": {"HSE06": 2.88, "DD-PBE0": 2.62, "r²SCAN": 1.55, "PBEsol": 0.44}, "core's_part_of_a_in_HSE06_MHz": -3.58, "axial_b_MHz": {"HSE06": 5.6, "DD-PBE0": 5.21, "r²SCAN": 4.09, "PBEsol": 2.59}, "principal_values_in_HSE06_MHz": [14.1, -3.92, -1.51], "axis_of_b_in_HSE06": "0.42 -0.47 0.78", "quadrupole_coupling_eQVzz/h_MHz": {"HSE06": -7.34, "DD-PBE0": -7.24, "r²SCAN": -6.77, "PBEsol": -6.23}, "η_in_HSE06": 0.1}, {"nucleus": "¹⁷O", "count": 1, "place_Å": "0.71 0.64 1.74", "from_the_nearest_atom_with_the_most_spin_Å": 1.98, "neighbours": "1 Ru at 1.98 Å and 2 Hf at 2.11 Å", "spin_on_each_atom": {"HSE06": 0.042, "DD-PBE0": 0.043, "r²SCAN": 0.048, "PBEsol": 0.055}, "spin_in_its_sphere_in_HSE06": {"s": 0.001, "p": 0.028}, "isotropic_a_MHz": {"HSE06": -4.62, "DD-PBE0": -4.51, "r²SCAN": -6.14, "PBEsol": -3.87}, "core's_part_of_a_in_HSE06_MHz": 2.38, "axial_b_MHz": {"HSE06": -4.46, "DD-PBE0": -4.44, "r²SCAN": -4.34, "PBEsol": -4.28}, "principal_values_in_HSE06_MHz": [-13.5, -2.02, 1.68], "axis_of_b_in_HSE06": "0.61 0.79 -0.02", "quadrupole_coupling_eQVzz/h_MHz": {"HSE06": -6.72, "DD-PBE0": -6.63, "r²SCAN": -6.17, "PBEsol": -5.7}, "η_in_HSE06": 0.26}, {"nucleus": "¹⁷O", "count": 1, "place_Å": "-1.48 1.05 0.88", "from_the_nearest_atom_with_the_most_spin_Å": 2.02, "neighbours": "1 Ru at 2.02 Å and 3 Hf at 2.19 to 2.31 Å", "spin_on_each_atom": {"HSE06": 0.045, "DD-PBE0": 0.048, "r²SCAN": 0.056, "PBEsol": 0.068}, "spin_in_its_sphere_in_HSE06": {"s": 0.001, "p": 0.028}, "isotropic_a_MHz": {"HSE06": -2.93, "DD-PBE0": -2.79, "r²SCAN": -5.29, "PBEsol": -1.93}, "core's_part_of_a_in_HSE06_MHz": 2.54, "axial_b_MHz": {"HSE06": 4.48, "DD-PBE0": 4.37, "r²SCAN": 4.07, "PBEsol": 3.6}, "principal_values_in_HSE06_MHz": [-11.4, 6.03, -3.43], "quadrupole_coupling_eQVzz/h_MHz": {"HSE06": -6.86, "DD-PBE0": -6.77, "r²SCAN": -6.4, "PBEsol": -5.8}, "η_in_HSE06": 0.18}, {"nucleus": "¹⁷⁷Hf", "count": 1, "place_Å": "0.43 2.15 -2.64", "from_the_nearest_atom_with_the_most_spin_Å": 3.43, "neighbours": "7 O at 2.03 to 2.23 Å", "spin_on_each_atom": {"HSE06": 0.002, "DD-PBE0": 0.002, "r²SCAN": 0.002, "PBEsol": 0.004}, "spin_in_its_sphere_in_HSE06": {"p": 0.001}, "isotropic_a_MHz": {"HSE06": 5.87, "DD-PBE0": 5.92, "r²SCAN": 5.83, "PBEsol": 5.89}, "axial_b_MHz": {"HSE06": 0.88, "DD-PBE0": 0.9, "r²SCAN": 0.93, "PBEsol": 1.06}, "principal_values_in_HSE06_MHz": [7.63, 5.11, 4.86], "axis_of_b_in_HSE06": "0.06 -0.57 0.82"}], "agreement_between_methods": {"about": "Each is against HSE06. The overlap is 1 − Σ|s − s′|/Σ(|s| + |s′|) over all atoms, and is 1 where their spins are the same. The counts and the mean are over the shells above that have a principal value of 5 MHz or more in HSE06, and the mean is of the changes' sizes, in the principal value whose axis lies nearest to that of HSE06's largest. DD-PBE0 has nearly HSE06's share of exact exchange in this host, so their agreement is little test.", "DD-PBE0": {"overlap_of_the_atoms'_spins": 0.99, "shells_with_the_same_sign_of_a": "8 of 8", "same_strongest_shell": true, "mean_change_in_the_largest_principal_value_percent": 2}, "r²SCAN": {"overlap_of_the_atoms'_spins": 0.95, "shells_with_the_same_sign_of_a": "8 of 8", "same_strongest_shell": true, "mean_change_in_the_largest_principal_value_percent": 13}, "PBEsol": {"overlap_of_the_atoms'_spins": 0.89, "shells_with_the_same_sign_of_a": "8 of 8", "same_strongest_shell": true, "mean_change_in_the_largest_principal_value_percent": 21}}, "host_crystal": {"space_group": "P2_1/c", "primitive_cell_Å": ["5.1136 0.0000 -0.0068", "0.0000 5.1816 0.0000", "-0.8647 0.0000 5.2237"], "supercell_matrix": [[-1, 2, -1], [1, 2, 1], [2, -1, -1]], "nearest_image_Å": 12.4}, "run_times": ["a rough start in PBEsol or PBEsol+U, an HSE06 relaxation, and the couplings in HSE06 and then in the three other methods, in VASP (144 atoms): 11,179 s on 16 vCPUs (AMD EPYC).", "a rough start in PBEsol or PBEsol+U and an HSE06 relaxation of the other state, in VASP (144 atoms): 3,524 s on 16 vCPUs (Intel Xeon)."]}